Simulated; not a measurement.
{"formula": "La2Pt4AlGe3", "space_group": "P-4m2", "property": "electric field gradients and quadrupole couplings", "method": {"name": "r²SCAN", "program": "our DFT code", "known_error": "In our tests on 74 crystals, 83 quadrupole couplings of various elements lay typically 10% from the measured ones, and within 25% four times in five, though small ones can be far off."}, "notes": ["The gradients are for atoms at rest. Vzz is the tensor's principal value of largest size. A coupling is the size of eQVzz/h, for the isotope's tabulated quadrupole moment Q (Stone, IAEA, INDC(NDS)-0833, 2021). A site's number counts its element's sites in the structure's order. The gradients are calculated with harder PAW data than usual, which can change the gradients at elements other than Pt by about a tenth.", "Spin–orbit coupling is left out, which can move the gradients at and beside Pt. In our tests it moved some heavy elements' by next to nothing, and Bi's in Bi₂Se₃ by over half."], "caution": "Some of these results are doubtful; see the notes after them.", "structure": {"cell": {"a": 4.362, "c": 10.206}, "sites": [["La", "2g", 0, 0.5, 0.2506], ["Pt", "1a", 0, 0, 0], ["Pt", "1b", 0.5, 0.5, 0], ["Pt", "2g", 0, 0.5, 0.6268], ["Al", "1c", 0.5, 0.5, 0.5], ["Ge", "1d", 0, 0, 0.5], ["Ge", "2g", 0, 0.5, 0.871]], "relaxed_in": "r²SCAN", "starting_structure": "a calculated one from the Alexandria database"}, "values": {"sites": {"La": {"Vzz_1e21_V_per_m2": 4.27, "asymmetry": 0.82, "isotope": "139La", "quadrupole_coupling_size_MHz": 21.3, "highest_NQR_line_MHz": 4.23}, "Al": {"Vzz_1e21_V_per_m2": -1.5, "asymmetry": 0.0, "isotope": "27Al", "quadrupole_coupling_size_MHz": 5.33, "highest_NQR_line_MHz": 1.6}, "Ge1": {"Vzz_1e21_V_per_m2": -3.89, "asymmetry": 0.0, "isotope": "73Ge", "quadrupole_coupling_size_MHz": 18.4, "highest_NQR_line_MHz": 3.07}, "Ge2": {"Vzz_1e21_V_per_m2": -0.72, "asymmetry": 0.36, "isotope": "73Ge", "quadrupole_coupling_size_MHz": 3.4, "highest_NQR_line_MHz": 0.562}}}, "ground_state": {"method": "r²SCAN", "program": "our DFT code", "energy_above_hull_meV_per_atom": 19, "magnetic_order": "none"}, "notes_on_the_results": {"notes": ["At Pt2, a coarser mesh of k-points changes the gradient by 7%.", "By Löwdin's projections, Pt1's d orbitals hold 9.00 electrons, and dxy + dx²−y² − (dxz + dyz)/2 − dz² is 0.00, with z along the axis of Vzz; Pt2's d orbitals hold 9.00 electrons, and dxy + dx²−y² − (dxz + dyz)/2 − dz² is 0.00, with z along the axis of Vzz; Pt3's d orbitals hold 8.98 electrons, and dxy + dx²−y² − (dxz + dyz)/2 − dz² is +0.03, with z along the axis of Vzz. These counts move charge from anions to cations, so they compare only between sites with like neighbours, and to about 0.03 electron. A positive imbalance makes Vzz more positive, but uneven p orbitals, which aren't counted, often outweigh it.", "The gradient at Pt1, Pt2 and Pt3 is what is left of large parts that cancel. In our repeats of gradients over 0.3 × 10²¹ V/m² that passed our other checks, our DFT code's and VASP's sizes differed by over a quarter at 3 of 36 sites of Pd and 12 of 55 of Pt.", "At La, Al, Ge1 and Ge2, a coarser mesh of k-points may change the gradient by up to a quarter, or by 0.04 × 10²¹ V/m² where it is small.", "Where the asymmetry is near 1, Vzz's sign and axis say little."]}, "run_times": {"this_property": ["Our DFT code, r²SCAN single point with electric field gradients (10 atoms, 2,028 k-points, 800 eV cutoff): 1.9 min on 16 vCPUs (AMD EPYC).", "Our DFT code, r²SCAN single point with electric field gradients (10 atoms, 968 k-points, 800 eV cutoff): 3.3 min on 4 vCPUs (AMD EPYC).", "Our DFT code, r²SCAN single point (10 atoms, 432 k-points): 42 s on 4 vCPUs (AMD EPYC).", "Together these used 46 vCPU-minutes."]}}